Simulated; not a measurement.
{"formula": "Hf2ZrCu", "space_group": "P4/mmm", "property": "optical response and colour of a metal", "method": {"name": "r²SCAN", "program": "dft", "known_error": "In our tests on 21 metals, its reflectance near 633 nm missed the measured one by 4 percentage points in the median, but by 19 to 28 in copper, TiN and AuAl₂, and in an earlier test by 38 in VN."}, "notes": ["The spectrum is that of independent particles, without local fields or spin–orbit coupling. The free electrons' damping isn't calculated, but taken as 0.1 eV. The transitions between bands are smeared by 0.1 eV, and their lifetimes, which would smooth peaks and dips, are left out.", "A reflectance is a flat surface's at normal incidence, and the colour is that of its mirror reflection in daylight. They and ε are means over polarisations. The film is free-standing and has that mean ε, and the sunlight is AM1.5G. The sphere is far smaller than the wavelength, and a value for a range is a mean over photon energy.", "r²SCAN puts the filled d bands of Cu too high, so any transitions from them begin too low, in a true metal by some tenths of an eV.", "The lowest plasmon is taken as the first energy at which ε₁ rises through zero with an ε₂ under 2, or under 5 if that zero is sharp. The strongest peak of energy loss can lie far higher. Over 8 eV ε₁ often grazes zero, so the plasmon can be many eV wide, and another zero could have counted. Its energy hasn't been tested against measurement."], "values": {"unscreened_plasma_energy_of_free_electrons_eV": 3.2, "least_unscreened_plasma_energy_over_polarisations_eV": 2.37, "polarisation_of_plasmon_and_onset": "across c", "lowest_plasmon_eV": 16.78, "interband_onset_eV": null, "reflectance_percent": {"450 nm": 54, "550 nm": 58, "633 nm": 59, "650 nm": 59}, "permittivity_at_633_nm": {"ε1": -4.2, "ε2": 23}, "interband_ε2": {"0.5 eV": 83, "0.75 eV": 55, "1 eV": 50, "1.25 eV": 39, "1.5 eV": 31, "2 eV": 22, "3 eV": 13, "5 eV": 8.9}, "plasmonic_quality_−ε1/ε2_at_633_nm": 0.18, "colour_CIELAB": {"L*": 81, "a*": 1, "b*": 4, "C*": 4}, "sunlight_absorbed_by_an_opaque_piece_percent": 38, "daylight_through_a_10_nm_film_percent": 23, "width_of_hyperbolic_range_eV": 0.0, "absorption_of_a_small_sphere_in_water_um2_per_um3": {"400 to 700 nm": 16, "700 to 1350 nm": 4.3}, "mean_interband_ε2_from_800_to_2500_nm": 49}, "structure": {"cell": {"a": 3.17, "c": 7.833}, "sites": [["Hf", "2g", 0, 0, 0.2825], ["Zr", "1c", 0.5, 0.5, 0], ["Cu", "1d", 0.5, 0.5, 0.5]], "relaxed_in": "r²SCAN", "starting_structure": "a calculated one from the Alexandria database"}, "ground_state": {"method": "r²SCAN", "program": "dft", "energy_above_hull_meV_per_atom": 53, "magnetic_order": "none"}, "notes_on_the_results": {"notes": ["The free electrons' plasma energy is 3.20 eV (3.5 across c and 2.4 along c). The plasmon is given for light polarised across c, where the crystal conducts best. That polarisation's ε₁ first rises through zero at 3.50 eV, but with an ε₂ of 11 that is too damped to count as a plasmon. The lowest zero that is sharp, or has little loss, is the plasmon at 16.78 eV.", "For light polarised across c, the ε₂ of the transitions between bands is already over 1 at 0.3 eV, the lowest energy that is looked at, so no onset is given. A clear window, in which it stays under 1 just above the plasmon, is looked for only where the plasmon lies under 5 eV.", "At 633 nm, depending on the polarisation, it reflects 58% across c and 62% along c, a contrast of 4 points.", "The absorption of a small sphere of it in water has no strong, clear peak between 0.5 and 5 eV, but rises to 59 μm² per μm³ by 5 eV. The sphere's plasmon needs ε₁ near −3.5 and a small ε₂.", "From 0.75 eV to 1.21 eV, ε₁ is negative for one polarisation and positive for another, and that is the widest of several such stretches. But to count as hyperbolic it has to be larger in size than ε₂ in both, and no such range is 0.05 eV wide. Within that stretch it comes nearest at 0.90 eV, where ε is −7.5 + 58i across c and 6.8 + 55i along c."]}, "run_times": {"this_property": ["r²SCAN single point with independent-particle optics (4 atoms, 726 k-points, 363-point k-mesh for the optics, 82 bands, k·p interpolation between the k-points): 43 s on 4 vCPUs (AMD EPYC)."]}}